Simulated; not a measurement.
{"formula": "Sr3Ag3Ga8", "space_group": "Immm", "property": "plasma frequency and Fermi velocity", "method": {"name": "r²SCAN", "program": "The DFT code and BoltzTraP2 26.3.1", "known_error": "In our tests on 28 metals, its plasma frequencies missed the measured ones by 13% in the median and were mostly too high, most of all in the magnets Fe and FeSn, at 1.7 and 2.6 times the measured."}, "notes": ["BoltzTraP2 interpolated the bands from 818 irreducible k-points. The sums over the Fermi surface are at 300 K, without spin–orbit coupling. The plasma frequency is Drude's, unscreened. All electrons are taken to have one mean free path λ, which isn't calculated. Correlations that make electrons heavier are left out."], "values": {"plasma_frequency_eV": 3.87, "rms_fermi_velocity_1e5_m_per_s": 6.25, "resistivity_times_mean_free_path_1e-16_ohm_m2": 21.4, "lowest_plasma_frequency_eV": 3.52, "highest_plasma_frequency_eV": 4.31, "resistivity_times_mean_free_path_along_best_axis_1e-16_ohm_m2": 17.0, "resistivity_times_mean_free_path_along_worst_axis_1e-16_ohm_m2": 25.3}, "structure": {"cell": {"a": 4.42, "b": 10.003, "c": 13.23}, "sites": [["Sr", "2a", 0, 0, 0], ["Sr", "4i", 0, 0, 0.3061], ["Ag", "2d", 0.5, 0, 0.5], ["Ag", "4h", 0, 0.2066, 0.5], ["Ga", "8l", 0, 0.2753, 0.141], ["Ga", "8l", 0, 0.3666, 0.3355]], "relaxed_in": "r²SCAN", "starting_structure": "a calculated one from the Alexandria database"}, "ground_state": {"method": "r²SCAN", "program": "dft", "energy_above_hull_meV_per_atom": 29, "magnetic_order": "none"}, "notes_on_the_results": {"notes": ["The plasma frequency is 4.31 eV along a, 3.73 along c and 3.52 along b, with a root mean square of 3.87. On their own k-mesh, these sums have 0.31 states per eV and atom at the Fermi level.", "The resistivity times λ is 17.0 × 10⁻¹⁶ Ω m² along a, 23.7 along c and 25.3 along b, with a harmonic mean of 21.4."]}, "run_times": {"this_property": ["r²SCAN single point with band energies, 7 runs (14 atoms, 160 k-points): from 15 s (bands at 54 k-points) to 50 s (bands at 818 k-points) on 16 vCPUs (AMD EPYC), summing to 4.2 min.", "BoltzTraP2, band interpolation and Boltzmann transport, 4 runs (14 atoms): from 5 s (5 bands, 54 irreducible k-points) to 8 s (6 bands, 818 irreducible k-points) on 4 vCPUs (AMD EPYC), summing to 24 s.", "Together these used 69 vCPU-minutes."]}}